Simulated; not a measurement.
{"formula": "Y2Ag3SbSe6", "space_group": "C2/m", "property": "band gap under pressure", "method": {"name": "r²SCAN, from cells of slightly less and more volume with the shape and atoms relaxed, at 0 K", "program": "dft", "known_error": "In our tests of r²SCAN on nine mostly stiff crystals without moments, the gap's dE/d ln V was on average 1.0 eV from the measured one and its dE/dP 7 meV per GPa, though a soft crystal's error per GPa can be many times that."}, "notes": ["The slopes leave out spin–orbit coupling, which can change them.", "The remaining notes are on the crystal's structure and ground state.", "r²SCAN puts Cu's and Ag's filled d levels too high, so such a compound's gap is typically 0.6 to 1.1 eV too narrow, and can close."], "caution": "Some of these results are doubtful; see the notes after them.", "values": {"gap_slope_with_pressure_meV_per_GPa": -19.1, "gap_slope_with_log_volume_eV": 1.15, "least_direct_gap_slope_with_log_volume_eV": 0.22, "hydrostatic_bulk_modulus_GPa": 60.4}, "structure": {"cell": {"a": 17.581, "b": 4.138, "c": 8.072, "beta": 100.73}, "sites": [["Ag", "2a", 0, 0, 0], ["Ag", "4i", 0.3306, 0, 0.6769], ["Y", "4i", 0.333, 0, 0.1722], ["Sb", "2c", 0, 0, 0.5], ["Se", "4i", 0.1659, 0, 0.5803], ["Se", "4i", 0.1667, 0, 0.0757], ["Se", "4i", 0.5, 0, 0.2495]], "relaxed_in": "r²SCAN", "starting_structure": "a calculated one from the Alexandria database"}, "ground_state": {"method": "r²SCAN", "program": "dft", "energy_above_hull_meV_per_atom": 39, "band_gap_eV": 0.86, "band_gap_with_spin_orbit_eV": 0.83, "magnetic_order": "none"}, "notes_on_the_results": {"notes": ["With 2% less and more volume (steps of 0.02 in ln V), and the shape and atoms relaxed, the pressure changes by +1.27 and −1.15 GPa, which is a bulk modulus of 60.4 GPa. Each 1% of volume changes a by 0.37%, b by 0.24% and c by 0.45%, and the angles too.", "The r²SCAN gap changes by −24 meV when squeezed and by +22 meV when stretched, so dE/d ln V is 1.15 eV and dE/dP is −19.1 meV per GPa.", "The least direct gap changes by −4 meV when squeezed and by +5 meV when stretched, so its dE/d ln V is 0.22 eV and its dE/dP is −3.7 meV per GPa.", "A slope of under 1 eV in the volume is within the method's error, so even its sign is unsure."]}, "run_times": {"this_property": ["r²SCAN relaxation in a fixed cell, 7 runs (12 atoms, 162 k-points): from 17 s (3 steps) to 33 s (5 steps) on 16 vCPUs (Intel Xeon), summing to 2.8 min.", "r²SCAN single point with band energies, 3 runs (12 atoms, bands at 47 k-points): from 11 s to 14 s (both of those: 96 k-points) on 16 vCPUs (Intel Xeon), summing to 36 s.", "Together these used 54 vCPU-minutes."]}}